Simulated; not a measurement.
{"property": "how strain changes a hop's barrier", "host": "zircon-type HfSiO4", "formula": "HfSiO4", "defect": "an interstitial Ni", "symbol": "Ni_i", "method": "Plane-wave PAW DFT, in a supercell of 180 sites with one k-point away from Γ, Gaussian smearing of 0.01 eV and no symmetry, at 0 K and without vibrations, dispersion or spin–orbit coupling. The starts are the lowest form and the highest saddle of the lowest path for long-range travel that a search with elastic bands had found in r²SCAN, without strain and with an older build. r²SCAN relaxed the atoms to 0.005 eV/Å without strain, and to 0.01 at each strain of the series. The saddle, to twice those forces, came from a minimum-mode search that tested its curvature and order once but not its ends, and was mostly followed by relaxations across that mode and our own Newton steps along it. HSE06 and PBEsol each moved the atoms again, without strain. Each method has its own lattice and elastic constants, and its cutoff's middle is 570 eV in r²SCAN, 510 eV in HSE06 and 510 eV in PBEsol. Each relaxed cell was searched for lower electronic states. A strained one starts from the unstrained structure and magnetic order, so another form may come lower under strain. Dipoles come from the stress less the perfect supercell's, averaged over the defect's own symmetry.", "known_error": "This kind missed its check against measurements. The main methods missed five measured migration volumes, all small, by 93% of their mean size on average. Only one was in a host with a gap, germanium, where r²SCAN has the right sign but over twice the size. No saddle's anisotropy was checked. A migration volume can depend on the supercell's size, mostly in oxides and Ge. In r²SCAN a larger supercell changed 13 of 77 migration volumes by over 10% and 0.5 Å³, with a median of 19% among those. Ten of them were among the 32 in oxides, and two among the five in Ge.", "definitions": "Strain and stress are positive in tension. The conventional cell's a lies along x and its b in the plane of x and y, and tensors are listed as xx, yy, zz, yz, xz and xy. The elastic dipole is minus the formation energy's slope in the strain, with the atoms' chemical potentials fixed. The relaxation volume is that energy's slope in the pressure, where 1 Å³ is 6.24 meV/GPa. It's the crystal's change of volume at a fixed number of sites. An atom's listed neighbours are only its nearest, and may leave out bonds that are over about a tenth longer. The barrier is the saddle's energy over the lowest form's, which needn't lie beside it, and leaves out the defect's formation. The migration dipole is the saddle's less the mean over the lowest form's orientations, and a positive migration volume means that pressure raises the barrier. Under biaxial strain the crystal is a film on the named plane with a free face, and under uniaxial stress a bar along the named direction with free sides, both by linear elasticity. Slopes are for the printed orientation under each equivalent plane or direction. The series takes at each sign the one that lowers the energy most, as if the defect could turn, and does so for the form and the saddle separately, so it gives the easiest copy of this hop, which needn't be enough for long-range travel. The barrier's slopes hold only while a strain splits the lowest form's orientations by less than kT.", "notes": ["This charge needn't be the stable one at a given Fermi level.", "Without strain, one such path runs only along one line, or any equivalent one, and the search found none as low that spreads further."], "host_crystal": {"space_group": "I4_1/amd", "a_b_c_Å": {"r²SCAN": [6.581, 6.581, 5.971], "HSE06": [6.591, 6.591, 5.958], "PBEsol": [6.582, 6.582, 5.965]}, "volume_per_atom_Å3": {"r²SCAN": 10.78, "HSE06": 10.78, "PBEsol": 10.77}, "bulk_modulus_GPa": {"r²SCAN": 235, "HSE06": 231, "PBEsol": 226}, "elastic_constants_in_r²SCAN_GPa": {"C11": 448, "C12": 69, "C13": 156, "C33": 501, "C44": 117, "C66": 53}, "band_gap_eV": {"r²SCAN": 5.99, "HSE06": 7.24, "PBEsol": 5.37}, "gap_under_pressure_meV_per_GPa": {"r²SCAN": 24.8, "HSE06": 24.6, "PBEsol": 22.8}}, "lowest_form": {"charge": 0, "net_spin_μB": 0, "structure_in_r²SCAN": {"point_group_within_0.1_Å": "1", "in_words": "One Ni lies between the sites, with 2 O at 1.85 to 1.90 Å, 1 Si at 2.24 Å, 1 Si at 2.46 Å and 1 Hf at 2.56 Å.", "nearest_atoms_Å": ["Ni 0.00 0.00 0.00", "O -1.80 -0.26 -0.31", "O 1.84 -0.28 0.35", "Si -1.44 -1.50 0.82", "Si 1.77 -1.55 -0.72", "Hf -1.57 1.89 -0.72"]}, "Bader_charges_and_volumes_in_r²SCAN": "Ni +0.17 e and 11.5 Å³; the perfect host's Hf +2.81 e and 9.4 Å³; the perfect host's O -1.53 e and 13.1 Å³; the perfect host's Si +3.32 e and 2.8 Å³", "elastic_dipole_eV": {"r²SCAN": [7.5, 12.1, 10.8, -0.6, 1.6, -0.8], "HSE06": [6.8, 11.8, 10.4, -0.5, 1.5, -0.7], "PBEsol": [6.0, 11.1, 10.5, 0.0, 1.7, 0.0]}, "relaxation_volume_Å3": {"r²SCAN": 6.8, "HSE06": 6.6, "PBEsol": 6.4}}, "saddle": {"charge": 0, "net_spin_μB": 0, "structure_in_r²SCAN": {"point_group_within_0.1_Å": "1", "in_words": "One Ni lies between the sites, with 1 O at 1.87 Å, 3 O at 2.08 to 2.12 Å, 2 Si at 2.43 to 2.45 Å and 2 Hf at 2.49 to 2.59 Å. The host's other largest moves are O by 0.37 Å.", "nearest_atoms_Å": ["Ni 0.00 0.00 0.00", "O -1.82 -0.13 -0.38", "O 0.70 -1.54 1.21", "O 0.62 1.94 0.54", "O 1.89 -0.20 -0.94", "Si 1.93 -1.48 0.11", "Si -1.46 -1.39 -1.40", "Hf -1.53 1.96 0.10", "Hf -1.49 -1.39 1.60"]}, "Bader_charges_and_volumes_in_r²SCAN": "Ni +0.28 e and 10.8 Å³", "elastic_dipole_eV": {"r²SCAN": [11.0, 10.3, 9.2, 0.0, -0.2, -1.9], "HSE06": [9.8, 9.6, 8.8, -0.2, 0.0, -1.7], "PBEsol": [9.1, 9.1, 8.8, -0.1, -0.5, -2.0]}, "relaxation_volume_Å3": {"r²SCAN": 7.0, "HSE06": 6.6, "PBEsol": 6.4}}, "hop": {"largest_moves_between_its_ends": "Ni by (0.3, 0.0, 1.5) Å", "barrier_eV": {"r²SCAN": 0.17, "HSE06": 0.15, "PBEsol": 0.22}, "migration_dipole_eV": {"r²SCAN": [1.2, 0.5, -1.6, 0.0, -0.2, -1.9], "HSE06": [0.5, 0.4, -1.6, -0.2, 0.0, -1.7], "PBEsol": [0.5, 0.5, -1.7, -0.1, -0.5, -2.0]}, "migration_volume_Å3": {"r²SCAN": 0.2, "HSE06": 0.0, "PBEsol": 0.0}, "slopes_of_the_barrier": {"meV_per_%_of_biaxial_strain": {"(0 0 1)": {"r²SCAN": -27, "HSE06": -18, "PBEsol": -20}}, "meV_per_%_of_strain_under_uniaxial_stress": {"[1 0 0]": {"r²SCAN": -17, "HSE06": -9, "PBEsol": -10}, "[0 1 0]": {"r²SCAN": -9, "HSE06": -8, "PBEsol": -9}}}, "classical_rates_with_an_assumed_prefactor_of_1e13_per_s": {"at_400_°C": "A method's barrier is under 3 kT, so such a rate doesn't apply."}}, "agreement_of_the_methods": "Each of the defect's volumes and slopes has 3 methods. Of the 5 that aren't close to zero, they agree on every sign, and their range is a median 15% of the largest size.", "series_in_r²SCAN": {"hydrostatic_pressure": {"volume_change_%": [-1.5, 0.0, 1.5], "pressure_GPa": [3.67, 0.0, -3.39], "lowest_form": {"change_in_formation_energy_meV": [151, 0, -149], "mean_distance_from_Ni_to_its_2_nearest_O_Å": [1.869, 1.873, 1.876]}, "saddle": {"change_in_formation_energy_meV": [156, 0, -154], "mean_distance_from_Ni_to_its_2_nearest_O_Å": [1.965, 1.972, 1.982]}, "barrier_eV": [0.178, 0.174, 0.169]}, "biaxial_strain_on_(0 0 1)": {"strain_%": [-2.0, -1.0, 0.0, 1.0, 2.0], "stress_GPa": [-9.27, -4.41, 0.0, 3.98, 7.53], "volume_change_per_unit_strain": 1.38, "lowest_form": {"change_in_formation_energy_meV": [253, 126, 0, -128, -253], "mean_distance_from_Ni_to_its_2_nearest_O_Å": [1.86, 1.865, 1.873, 1.881, 1.889]}, "saddle": {"change_in_formation_energy_meV": [312, 156, 0, -154, -304], "mean_distance_from_Ni_to_its_2_nearest_O_Å": [1.967, 1.965, 1.972, 1.984, 2.004]}, "barrier_eV": [0.232, 0.203, 0.174, 0.147, 0.122]}, "uniaxial_stress_along_[1 0 0]_unless_another_is_named": {"strain_%": [-1.0, 0.0, 1.0], "stress_GPa": [-4.13, 0.0, 3.83], "volume_change_per_unit_strain": 0.65, "lowest_form": {"direction": ["[1 0 0]", null, "[0 1 0]"], "change_in_formation_energy_meV": [32, 0, -85], "mean_distance_from_Ni_to_its_2_nearest_O_Å": [1.864, 1.873, 1.872]}, "saddle": {"direction": ["[0 1 0]", null, "[1 0 0]"], "change_in_formation_energy_meV": [70, 0, -78], "mean_distance_from_Ni_to_its_2_nearest_O_Å": [1.976, 1.972, 1.987]}, "barrier_eV": [0.212, 0.174, 0.181]}}, "run_times": ["r²SCAN relaxation and search for lower states of the perfect supercell, in the DFT code (180 atoms): 201 s on 16 vCPUs (AMD EPYC).", "r²SCAN relaxation and search for lower states, in the DFT code (181 atoms): 612 s on 16 vCPUs (AMD EPYC 9755).", "r²SCAN relaxations and searches for lower states under strain of the perfect supercell, in the DFT code, 4 runs (180 atoms): 239 to 641 s each on 16 vCPUs (AMD EPYC).", "r²SCAN relaxations and searches for lower states under strain, in the DFT code (181 atoms): 6,102 s on 16 vCPUs (Intel Xeon).", "r²SCAN saddle search and search for lower states, in the DFT code (181 atoms): 1,708 s on 16 vCPUs (AMD EPYC 9755).", "r²SCAN saddle searches and searches for lower states under strain, in the DFT code (181 atoms): 5,345 s on 16 vCPUs (AMD EPYC 9755).", "HSE06 relaxation and search for lower states of the perfect supercell, in the DFT code (180 atoms): 38 s on one H200.", "HSE06 relaxation and search for lower states, in the DFT code (181 atoms): 57 s on one H100.", "HSE06 saddle search and search for lower states, in the DFT code (181 atoms): 68 s on one H100.", "PBEsol relaxation and search for lower states of the perfect supercell, in the DFT code (180 atoms): 111 s on 8 vCPUs (AMD EPYC).", "PBEsol relaxation and search for lower states, in the DFT code (181 atoms): 179 s on 8 vCPUs (AMD EPYC).", "PBEsol saddle search and search for lower states, in the DFT code (181 atoms): 528 s on 8 vCPUs (AMD EPYC 9755)."]}